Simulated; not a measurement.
{"formula": "Na2GdYO4", "space_group": "I-4m2", "property": "magnetic ground state among collinear orders", "method": {"name": "r²SCAN", "program": "dft", "known_error": "On compounds whose moments are Gd's in our tests, it told rightly whether a magnet has a net moment or is an antiferromagnet in 74 of 88, and gave a net moment to 14 of the 68 antiferromagnets. Its competing phases and elements may have used any of our builds. Put on one zero, their energies agreed within 0.13 meV per atom in nine of ten, but about one magnetic run in fifty ended in another state."}, "notes": ["The moments are spins alone, and a site's is that within a sphere whose radius is about 0.4 of its atom's shortest bond.", "The gap in r²SCAN is typically 20 to 30% too narrow, by our tests."], "caution": "Some of these results are doubtful; see the notes after them.", "structure": {"cell": {"a": 4.624, "c": 10.357}, "sites": [["Na", "2a", 0, 0, 0], ["Na", "2c", 0, 0.5, 0.25], ["Gd", "2b", 0, 0, 0.5], ["Y", "2d", 0, 0.5, 0.75], ["O", "4e", 0, 0, 0.2751], ["O", "4f", 0, 0.5, 0.5305]], "relaxed_in": "r²SCAN", "starting_structure": "a calculated one from the Open Quantum Materials Database"}, "values": {"magnetic_order": "antiferromagnetic", "kind_of_order_is_decided_in_this_method": true, "net_moment_μB_per_formula_unit": 0.0, "site_moments_μB": {"Gd": [6.86, -6.86]}, "list_of_orders": [{"order": "the ground state's order (spins opposed in all of the Gd–Gd pairs at 4.62 Å and half at 6.12 Å)", "energy_meV_per_magnetic_atom": -1.1}, {"order": "spins opposed in half of the Gd–Gd pairs at 4.62 Å and half at 6.12 Å", "energy_meV_per_magnetic_atom": -0.6}, {"order": "spins opposed in none of the Gd–Gd pairs at 4.62 Å and all at 6.12 Å", "energy_meV_per_magnetic_atom": 0.0}, {"order": "parallel spins", "energy_meV_per_magnetic_atom": 0}]}, "ground_state": {"method": "r²SCAN", "program": "dft", "energy_above_hull_meV_per_atom": 2}, "notes_on_the_results": {"notes": ["By their coarse meshes of k-points, the list's energies can be several meV off.", "Spins are opposed in all of the Gd–Gd pairs at 4.62 Å and in half at 6.12 Å. The spins form alternating (110) layers, 3.3 Å apart. The pairs that O bridges at over 140° are Gd–O–Gd at 4.62 Å (164°), all opposed.", "This is the lowest state found from four collinear starts. The list's distances and energies, per Gd, are from rougher runs with fewer k-points, on the structure relaxed from parallel spins. With the full k-points, and relaxed only where that promised a gain, this state lies 1.1 meV per Gd below parallel spins. Relaxing this order promised next to no gain, so its structure is the one to which the parallel start relaxed."]}}